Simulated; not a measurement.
{"formula": "V4GeC2P", "space_group": "P-6m2", "property": "electric field gradients and quadrupole couplings", "method": {"name": "r²SCAN", "program": "dft", "known_error": "In our tests on 74 crystals, 83 quadrupole couplings of various elements lay typically 10% from the measured ones, and within 25% four times in five, though small ones can be far off."}, "notes": ["The gradients are for atoms at rest. Vzz is the tensor's principal value of largest size. A coupling is the size of eQVzz/h, for the isotope's tabulated quadrupole moment Q (Stone, IAEA, INDC(NDS)-0833, 2021). A site's number counts its element's sites in the structure's order."], "caution": "Some of these results are doubtful; see the notes after them.", "values": {"sites": {"V1": {"Vzz_1e21_V_per_m2": -0.21, "asymmetry": 0.0, "Vzz_axis": "along c", "isotope": "51V", "quadrupole_coupling_size_MHz": 0.261, "highest_NQR_line_MHz": 0.056}, "V2": {"Vzz_1e21_V_per_m2": 1.17, "asymmetry": 0.0, "Vzz_axis": "along c", "isotope": "51V", "quadrupole_coupling_size_MHz": 1.48, "highest_NQR_line_MHz": 0.316}, "Ge": {"Vzz_1e21_V_per_m2": -17.3, "asymmetry": 0.0, "isotope": "73Ge", "quadrupole_coupling_size_MHz": 81.9, "highest_NQR_line_MHz": 13.6}, "C": {"Vzz_1e21_V_per_m2": 0.23, "asymmetry": 0.0}, "P": {"Vzz_1e21_V_per_m2": -3.61, "asymmetry": 0.0}}}, "structure": {"cell": {"a": 3.029, "c": 11.461}, "sites": [["V", "2g", 0, 0, 0.3567], ["V", "2h", "1/3", "2/3", 0.1699], ["Ge", "1a", 0, 0, 0], ["C", "2i", "2/3", "1/3", 0.2596], ["P", "1d", "1/3", "2/3", 0.5]], "relaxed_in": "r²SCAN", "starting_structure": "a calculated one from the Open Quantum Materials Database"}, "ground_state": {"method": "r²SCAN", "program": "dft", "energy_above_hull_meV_per_atom": 7, "magnetic_order": "none"}, "notes_on_the_results": {"notes": ["By Löwdin's projections, V1's d orbitals hold 3.97 electrons, and dxy + dx²−y² − (dxz + dyz)/2 − dz² is +0.01, with z along the axis of Vzz; V2's d orbitals hold 3.92 electrons, and dxy + dx²−y² − (dxz + dyz)/2 − dz² is 0.00, with z along the axis of Vzz. These counts move charge from anions to cations, so they compare only between sites with like neighbours, and to about 0.03 electron. A positive imbalance makes Vzz more positive, but uneven p orbitals, which aren't counted, often outweigh it.", "At Ge, C and P, a coarser mesh of k-points may change the gradient by up to a quarter, or by 0.04 × 10²¹ V/m² where it is small."]}, "run_times": {"this_property": ["r²SCAN single point with electric field gradients (8 atoms, 5,103 k-points): 11 s on 16 vCPUs (AMD EPYC).", "r²SCAN single point with electric field gradients (8 atoms, 2,646 k-points): 29 s on 4 vCPUs (AMD EPYC).", "r²SCAN single point (8 atoms, 1,280 k-points): 18 s on 4 vCPUs (AMD EPYC).", "Together these used 6.1 vCPU-minutes."]}}